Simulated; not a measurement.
{"property": "binding energies and charge levels of a defect pair", "host": "bulk hexagonal BN", "formula": "BN", "space_group": "P6_3/mmc", "defect": "C on a site of B next to a vacancy of N", "symbol": "C_B–v_N", "method": "The defects' values and the gaps are calculated by DFT, and not measured. The main ones are the hybrid HSE06's, with PBE0's and r²SCAN's beside them where those were obtained. The program is the DFT code, a plane-wave PAW code, at 420 eV, with one mean-value k-point in each supercell. In every functional the cell is held at the measured lattice, and the host's sites and the distances between them are r²SCAN's. At each charge r²SCAN relaxed many starts in the small cell (sites, bonds made or broken, spins and random moves), and the best of those in the main cell. HSE06 then relaxed the best few at the charges that might be stable, with further starts where a carrier might settle on one atom. PBE0, whose gap is wider, relaxed HSE06's lowest states again. Charged cells have Kumagai and Oba's correction (Phys. Rev. B 89, 195205), by our own code, with the static permittivity. Band edges are the perfect crystal's in the same functional, a hybrid's from a coarse mesh plus r²SCAN's change to a fine one, and they aren't shifted to the measured gap. As a check of the size, r²SCAN's lowest structures were relaxed again in the large cell. There is no spin–orbit coupling, dispersion term or vibrational energy. Each run's spin is collinear and fixed. Open shells with no net spin were tried only on dangling bonds in a covalent crystal, or where some moments had turned over by themselves. Holes on separate anions were mostly tried only with parallel spins, so their net spin is undecided.", "known_error": "Against 60 measured levels of pairs, most of them in Si and none a deep one in an oxide, this method's HSE06 missed by 0.09 eV on average and by at most 0.42, so close levels or spins may be in the wrong order, and 14 of the 60 came out metastable or at or beyond a band's edge. Against 18 measured binding energies HSE06 missed by 0.21 eV on average and by at most 0.74, nearly always binding too strongly. Other functionals' values weren't checked against measurements. Levels in wide-gap oxides and nitrides are probably less sure, since they move with the share of exact exchange. The large cell moved about 95% of r²SCAN's levels and bindings by 0.09 eV or less, though it tends to move a layered host's further. Searching 61 defects again, with three times the random moves, found a lower state in HSE06 for 5 of them, by 0.2 to 0.5 eV, and at 7 of 183 stable charges.", "definitions": "The two parts are nearest neighbours of their kinds of site, and an interstitial lies beside its partner or on an atom beside it. A binding energy is the separate parts' energy less the pair's, so it's positive where they attract. At a fixed charge the parts share it in the cheapest way that their counted states allow, which may leave a hole (h⁺) or an electron (e⁻) to the crystal. At a given Fermi level each has its own stable charge, and electrons come and go at that level. A neutral defect is the lowest of its neutral state and its charged ones with their carriers given to the crystal, at the band's edge or self-trapped. Each charge has the lowest sites, shape and spin that were found for it, so a level may join states on unlike sites. Levels are thermodynamic. Stable charges, structures and unlabelled values are HSE06's. A level at or just beyond an edge is of a localised state, and may lie inside the real gap, above all where HSE06's is too narrow. Another functional's values are for the same charges, from its own valence band, and may lie outside its own gap. They're left out where no such state was obtained in it, or its lowest isn't counted. A state isn't counted if a carrier has over 30% of its weight spread on the far half of the atoms, so shallow, hydrogen-like levels are missing, and such a donor or acceptor shows as charged across the gap. Nor is one in which the host breaks down at an extreme charge, by joining its anions with more holes than the parts bring or by further atoms leaving their sites, though most that have a milder charge's shape do count, as do most pairs with v_O at +2. Such states weren't searched in full. A state's energy is its cell's less the perfect cell's, with its electrons exchanged at the valence band's top and no reservoir for its atoms. Its nearest atoms are in Å from its middle. An atom's moment is the spin in its share of the cell, which can be a neighbour's dangling bond's. A small v is a vacancy.", "notes_with_values_in_HSE06_unless_they_name_another_method": ["Some of these results are doubtful; see the notes after them."], "band_gap_eV": {"HSE06": 5.55, "PBE0": 6.3, "r2SCAN": 4.79}, "binding_energies": {"at_fixed_charge": [{"reaction": "C_B(+1) + v_N(+1) → C_B–v_N(+2)", "binding_eV": {"HSE06": -1.42, "PBE0": -1.42, "r2SCAN": -1.29, "r2SCAN_in_the_large_cell": -1.36}}, {"reaction": "C_B(+1) + v_N(0) → C_B–v_N(+1)", "binding_eV": {"HSE06": 0.91, "PBE0": 0.92, "r2SCAN": 0.88, "r2SCAN_in_the_large_cell": 0.9}}, {"reaction": "C_B(0) + v_N(0) → C_B–v_N(0)", "binding_eV": {"HSE06": 2.13, "PBE0": 2.14, "r2SCAN": 2.02, "r2SCAN_in_the_large_cell": 1.99}}, {"reaction": "C_B(-1) + v_N(-1) → C_B–v_N(-2)", "binding_eV": {"HSE06": 3.98, "PBE0": 4.0, "r2SCAN": 3.93, "r2SCAN_in_the_large_cell": 3.83}}], "by_fermi_level_in_HSE06": [{"fermi_level": "the valence band's top", "reaction": "C_B(+1) + v_N(+1) → C_B–v_N(+2)", "binding_eV": {"HSE06": -1.42}}, {"fermi_level": "mid-gap", "reaction": "C_B(+1) + v_N(+1) + 2 e⁻ → C_B–v_N(0)", "binding_eV": {"HSE06": 0.71}}, {"fermi_level": "the conduction band's bottom", "reaction": "C_B(-1) + v_N(-1) → C_B–v_N(-2)", "binding_eV": {"HSE06": 3.98}}], "between_neutral_defects_in_HSE06": {"binding_eV": {"HSE06": 2.13}, "with_their_carriers_in_the_crystal": []}}, "stable_charges_in_HSE06": [2, 1, 0, -2], "charge_transition_levels": [{"transition": "(+2/+1)", "above_valence_band_eV": {"HSE06": 1.02, "PBE0": 1.39, "r2SCAN": 0.57, "r2SCAN_in_the_large_cell": 0.44}, "below_conduction_band_in_HSE06_eV": 4.53}, {"transition": "(+1/0)", "above_valence_band_eV": {"HSE06": 2.41, "PBE0": 2.77, "r2SCAN": 1.93, "r2SCAN_in_the_large_cell": 1.89}, "below_conduction_band_in_HSE06_eV": 3.14}, {"transition": "(0/-2)", "above_valence_band_eV": {"HSE06": 3.91, "PBE0": 4.29, "r2SCAN": 3.31, "r2SCAN_in_the_large_cell": 3.35}, "below_conduction_band_in_HSE06_eV": 1.64}], "levels_of_metastable_charges_between": [{"transition": "(0/-1)", "above_valence_band_eV": {"HSE06": 4.29, "r2SCAN": 3.64}, "below_conduction_band_in_HSE06_eV": 1.27}, {"transition": "(-1/-2)", "above_valence_band_eV": {"HSE06": 3.54, "r2SCAN": 2.98}, "below_conduction_band_in_HSE06_eV": 2.01}], "parts_alone": {"C_B": {"stable_charges_in_HSE06": [1, 0, -1], "charge_transition_levels": [{"transition": "(+1/0)", "above_valence_band_eV": {"HSE06": 3.63, "PBE0": 4.0, "r2SCAN": 3.06, "r2SCAN_in_the_large_cell": 2.97}, "below_conduction_band_in_HSE06_eV": 1.92}, {"transition": "(0/-1)", "above_valence_band_eV": {"HSE06": 5.39, "PBE0": 5.77, "r2SCAN": 4.78, "r2SCAN_in_the_large_cell": 4.77}, "below_conduction_band_in_HSE06_eV": 0.16}]}, "v_N": {"stable_charges_in_HSE06": [1, 0, -1], "charge_transition_levels": [{"transition": "(+1/0)", "above_valence_band_eV": {"HSE06": 3.35, "PBE0": 3.73, "r2SCAN": 2.74, "r2SCAN_in_the_large_cell": 2.7}, "below_conduction_band_in_HSE06_eV": 2.2}, {"transition": "(0/-1)", "above_valence_band_eV": {"HSE06": 4.28, "PBE0": 4.66, "r2SCAN": 3.75, "r2SCAN_in_the_large_cell": 3.78}, "below_conduction_band_in_HSE06_eV": 1.27}]}}, "states": [{"method": "HSE06", "charge": 2, "stable_for_fermi_levels_eV": [0.0, 1.02], "net_spin_μB": 0, "structure": "One C lies on a 3-fold site of B, with 2 N at 1.34 to 1.35 Å. A 3-fold site of N is empty, 1.45 Å from the C.", "energy_eV": {"HSE06": 296.068}, "of_which_Kumagai_Oba_correction_eV": 1.145, "nearest_atoms": ["C -0.62 0.37 0.00", "N -1.79 -0.30 0.00", "N -0.62 1.72 0.00", "B 0.62 -1.97 0.00", "B 2.02 0.46 0.00"], "next_state_found": {"method": "HSE06", "higher_by_eV": {"HSE06": 0.11}, "net_spin_μB": 0, "structure": "One B lies between the sites, with 3 N at 1.43 to 1.63 Å. One C lies on a 3-fold site of B, with 2 N at 1.34 to 1.37 Å. A 3-fold site of B is empty, 1.07 Å from the B and 2.52 Å from the C. A 3-fold site of N is empty, 2.07 Å from the B and 1.41 Å from the C. The two empty sites are 1.45 Å apart. Those two atoms are 2.99 Å apart."}}, {"method": "HSE06", "charge": 1, "stable_for_fermi_levels_eV": [1.02, 2.41], "net_spin_μB": 1, "structure": "One C lies on a 3-fold site of B, with 2 N at 1.32 Å. A 3-fold site of N is empty, 1.63 Å from the C. Its largest moments, in μB, are 0.58 on C, 0.14 on B and 0.12 on B.", "energy_eV": {"HSE06": 297.091}, "of_which_Kumagai_Oba_correction_eV": 0.259, "nearest_atoms": ["C -0.70 0.42 0.00", "N -1.80 -0.31 0.00", "N -0.63 1.74 0.00", "B 0.84 -1.76 -0.01", "B 1.92 0.14 -0.01"], "next_state_found": {"method": "HSE06", "higher_by_eV": {"HSE06": 0.04}, "net_spin_μB": 1, "structure": "One C lies on a 3-fold site of B, with 2 N at 1.32 Å. A 3-fold site of N is empty, 1.59 Å from the C. Its largest moments, in μB, are 0.57 on C, 0.14 on B and 0.14 on B."}}, {"method": "HSE06", "charge": 0, "stable_for_fermi_levels_eV": [2.41, 3.91], "net_spin_μB": 0, "structure": "One C lies 0.47 Å from a 3-fold site of B, with 2 N at 1.37 Å. A 3-fold site of N is empty, 1.63 Å from the C. Of the host's other atoms, these have drawn together: B–B from 2.50 to 1.99 Å.", "energy_eV": {"HSE06": 299.499}, "of_which_Kumagai_Oba_correction_eV": 0, "nearest_atoms": ["C -0.67 0.41 -0.23", "B 0.87 -1.67 0.38", "B 1.85 0.07 0.37", "N -1.82 -0.28 0.07", "N -0.66 1.75 0.07"], "next_state_found": {"method": "HSE06", "higher_by_eV": {"HSE06": 0.06}, "net_spin_μB": 0, "structure": "One C lies 0.48 Å from a 3-fold site of B, with 2 N at 1.38 Å. A 3-fold site of N is empty, 1.59 Å from the C. Of the host's other atoms, these have drawn together: B–B from 2.50 to 2.01 Å."}}, {"method": "HSE06", "charge": -1, "stable_for_fermi_levels_eV": null, "net_spin_μB": 1, "structure": "One N lies between the sites, with 3 B at 1.42 to 1.64 Å. One C lies 0.55 Å from a 3-fold site of N, with 2 B at 1.55 to 1.71 Å and 1 N at 1.60 Å. A 3-fold site of N is empty, 1.06 Å from the N and 2.33 Å from the C. A 3-fold site of B is empty, 2.02 Å from the N and 1.05 Å from the C. The two empty sites are 1.45 Å apart. Those two atoms are 2.80 Å apart. Its largest moments, in μB, are 0.62 on C.", "energy_eV": {"HSE06": 303.784}, "of_which_Kumagai_Oba_correction_eV": 0.397}, {"method": "HSE06", "charge": -2, "stable_for_fermi_levels_eV": [3.91, 5.55], "net_spin_μB": 0, "structure": "One N lies between the sites, with 3 B at 1.42 to 1.62 Å. One C lies 0.42 Å from a 3-fold site of N, with 2 B at 1.48 to 1.56 Å and 1 N at 1.78 Å. A 3-fold site of N is empty, 1.08 Å from the N and 2.37 Å from the C. A 3-fold site of B is empty, 2.04 Å from the N and 1.14 Å from the C. The two empty sites are 1.45 Å apart. Those two atoms are 2.87 Å apart.", "energy_eV": {"HSE06": 307.322}, "of_which_Kumagai_Oba_correction_eV": 1.414, "nearest_atoms": ["N -1.10 -0.40 0.78", "C 1.51 0.15 -0.27", "N 0.65 1.71 -0.24", "B -2.12 0.38 0.18", "B -0.96 -1.70 0.20", "B 2.91 0.63 -0.30", "B 1.47 -1.41 -0.17", "B -0.85 -0.25 2.37"], "next_state_found": {"method": "HSE06", "higher_by_eV": {"HSE06": 0.2}, "net_spin_μB": 0, "structure": "One N lies between the sites, with 3 B at 1.42 to 1.62 Å. One C lies 0.36 Å from a 3-fold site of N, with 2 B at 1.48 to 1.55 Å and 1 N at 1.84 Å. A 3-fold site of B is empty, 2.04 Å from the N and 1.16 Å from the C. A 3-fold site of N is empty, 1.08 Å from the N and 2.36 Å from the C. The two empty sites are 1.45 Å apart. Those two atoms are 2.85 Å apart."}}], "search": {"charges_tried": [-4, -3, -2, -1, 0, 1, 2, 3, 4, 5, 6], "r2SCAN_relaxations_in_the_small_cell": 503, "r2SCAN_relaxations_in_the_main_cell": 51, "HSE06_relaxations": 17}, "host_crystal": {"lattice": "measured (Wyckoff, Crystal Structures, volume 1, 1963), with the atoms relaxed in r²SCAN", "primitive_cell_Å": ["2.5040 0.0000 0.0000", "-1.2520 2.1685 0.0000", "0.0000 0.0000 6.6610"], "atoms_Å": ["B 0.0000 1.4457 1.6652", "B 1.2520 0.7228 4.9958", "N 0.0000 1.4457 4.9958", "N 1.2520 0.7228 1.6652"], "static_permittivity_in_r2SCAN_xx_yy_zz": [6.2, 6.2, 3.1], "supercells": {"small": {"atoms": 96, "nearest_image_Å": 10}, "main": {"atoms": 168, "nearest_image_Å": 12.8, "matrix": [[-2, 3, -1], [-2, 3, 1], [5, 3, -1]], "k_point": [0.23, 0.27, 0.25]}, "large": {"atoms": 344, "nearest_image_Å": 15.9}}}, "notes_on_the_results": {"notes_with_values_in_HSE06_unless_they_name_another_method": ["In r²SCAN, at some Fermi levels, the atoms of C_B–v_N are lower as another defect of charge -3, which isn't counted. There: One C lies 0.89 Å from a 3-fold site of N, with 3 B at 1.52 to 1.69 Å. A 3-fold site of B is empty, 1.81 Å from the C. Of the host's other atoms, these have drawn together: B–N from 3.33 to 1.62 Å. Its largest moments, in μB, are 0.70 on C.", "No state of C_B(-2) was found, as each relaxation that ended had changed it into other defects or distorted the whole cell."]}, "run_times": ["search of many r²SCAN relaxations, four at a time, in the small cell, 17 runs (95 to 96 atoms): 58 to 897 s each on 16 vCPUs (AMD EPYC).", "r²SCAN relaxation, in the main cell, 52 runs: 31 to 189 s each on 8 vCPUs (AMD EPYC, Intel Xeon).", "HSE06 band edges, in the primitive cell (4 atoms): 6 s on 32 vCPUs (AMD EPYC).", "r²SCAN band edges, in the primitive cell, 2 runs (4 atoms): 7 s each on 32 vCPUs (AMD EPYC).", "HSE06 relaxation, in the main cell, 18 runs: 6 to 17 s each on one H100.", "r²SCAN relaxation, in the large cell, 5 runs: 4 to 7 s each on one H100.", "PBE0 relaxation, in the main cell, 5 runs: 5 to 6 s each on one H100.", "PBE0 band edges, in the primitive cell (4 atoms): 7 s on 32 vCPUs (AMD EPYC)."]}